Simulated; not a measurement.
{"formula": "GeV4Se4S4", "space_group": "F-43m", "property": "magnetocrystalline anisotropy and orbital moments", "method": {"name": "r²SCAN with spin–orbit coupling, in the projected form, by second variation, without the spins' canting", "program": "dft", "known_error": "Our tests hardly cover such a crystal, and so don't give its error. r²SCAN has no unique form for spins that can tilt. On 60 random magnets with small cells, in the DFT code but with older PAW data and coarser k-meshes, the spin–orbit part in its multicollinear form, which we trust less, differed from the projected form's by a median of 21%, and had the other sign for 6."}, "notes": ["These values belong to the calculated collinear order, which may well not be the real one, and another order would have others.", "The anisotropy is for 0 K, and includes the dipolar energy. We haven't tested the orbital moments against measurements.", "The remaining notes are on the crystal's structure and ground state.", "r²SCAN can choose the wrong magnetic order, or give one to a crystal that really has none."], "caution": "Some of these results are doubtful; see the notes after them.", "values": {"anisotropy_constant_MJ_per_m3": 0.043, "anisotropy_energy_meV_per_magnetic_atom": 0.018, "easy_axis": "c", "direction_is_clear_of_the_known_error": false, "orbital_moments_μB": {"spins along c": {"V": -0.017}, "spins along a": {"V": -0.022}}}, "structure": {"cell": {"a": 10.149}, "sites": [["Ge", "4a", 0, 0, 0], ["V", "16e", 0.3968, 0.3968, 0.3968], ["Se", "16e", 0.1358, 0.1358, 0.1358], ["S", "16e", 0.6225, 0.6225, 0.6225]], "relaxed_in": "r²SCAN", "starting_structure": "a calculated one from the Open Quantum Materials Database"}, "ground_state": {"method": "r²SCAN", "program": "dft", "energy_above_hull_meV_per_atom": 9, "magnetic_order": "antiferromagnetic", "kind_of_order_is_decided_in_this_method": false}, "notes_on_the_results": {"notes": ["In the calculated order, spins are opposed in 2/3 of the V–V pairs at 2.96 Å and in none at 4.21 Å. The real crystal's pattern can be another.", "These values may be far off, even in sign, since it is an insulator whose V has 1 of one spin's d orbitals, and none of the other's, over 80% full.", "Spin–orbit coupling is added to the collinear state by second variation. In r²SCAN the spin moments within atomic spheres are V ±1.38, Se ±0.04, S ±0.05 μB. Without spin–orbit coupling, and on a rough k-mesh, the gap is about 0.3 eV.", "The easy axis comes out as c. Spins at right angles to it, along a, cost 0.0176 meV per magnetic atom more, so K = 0.043 MJ/m³. K is less than semilocal functionals usually miss by in an insulator, so which direction is easier isn't settled. The order has less symmetry than the crystal, and this is for the domain whose spins are reversed by the shortest step along [011] and kept by that along [110].", "In meV per magnetic atom, the energy along a less that along c is made of +0.0273 from spin–orbit coupling in second variation and −0.0096 from the dipolar fields between the atoms (without a sample's shape). Half the change in each element's spin–orbit energy is Ge +0.0025, V +0.0169, Se +0.0117, S −0.0043. That splits what two elements cause together equally between them, and would add up to the first part if second order were exact.", "Orbital moments are means over a site's atoms, projected on orthogonalised (Löwdin) atomic orbitals, in second variation, and positive where parallel to the atom's spin.", "The dipolar part is summed over the spin density of the run without spin–orbit coupling. It leaves out each atom's field on itself, taking an atom to be all the points that lie nearest to it. With touching spheres as the atoms, it would be −0.0098 meV per magnetic atom, in place of −0.0096.", "In its projected form, r²SCAN sees the spin density only along the direction that is being tested, so a tilt of the spins away from that direction has no exchange field. Symmetry lets the spins cant when they lie along some of these directions. The projected form leaves out the energy of that canting, which can exceed the whole anisotropy, and reverse its sign. Second variation in the multicollinear form, which includes canting but can also give an ion a false anisotropy, above all one of spin ½, would make the whole energy along a less that along c +0.048 meV per magnetic atom, in place of +0.018.", "The finest k-mesh has 256 points, with a smearing of 0.05 eV. The directions are compared by their free energies at that smearing. The PAW data and the cutoff, of 495 eV, are the defaults of the DFT code.", "The remaining notes are on the crystal's structure and ground state.", "The magnetic order is undecided, since the states that were compared may fill their orbitals differently.", "In its magnetic order, a distortion strains the crystal by up to 1.0% and shifts atoms by up to 0.02 Å, which is averaged out in the structure that is given.", "Calculated moments can open a gap as narrow as this crystal's in one that is really a metal, as r²SCAN's do in TaSe₂, though a real gap may also be wider."]}, "run_times": {"this_property": ["r²SCAN single point (26 atoms, 32 k-points, spin-polarised): 20 s on 8 vCPUs (Intel Xeon).", "NumPy and SciPy, dipolar sum over the spin density: 14 s on 8 vCPUs (Intel Xeon).", "r²SCAN single point with force-theorem magnetic anisotropy, continued from the converged state, 3 runs (26 atoms, 32 k-points, spin-polarised): from 80 s to 4.8 min (256-point k-mesh for the non-self-consistent bands) on 8 vCPUs (Intel Xeon), summing to 9.7 min.", "Together these used 82 vCPU-minutes."]}}